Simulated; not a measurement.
{"material": "amorphous Ti₄₃Nb₃₈Ge₁₉ oxide", "family": "optical oxide films and glasses", "design": {"base": "Ti", "second": "Nb", "second_percent": 38, "third": "Ge", "third_percent": 19, "fourth": null, "fourth_percent": 0}, "nominal_atomic_percent": {"Ge": 5.96, "Nb": 11.91, "O": 68.65, "Ti": 13.48}, "method": "One cell of this glass, which learned potentials quenched from the melt and DFT then relaxed. One cell's values scatter about the glass's. Springs kept the hot anions from pairing. So fast a quench leaves more disorder than a real glass has, and the composition may really crystallise or unmix. VASP then calculated the cells in r²SCAN+rVV10 at one k-point, without spin. A cell counts as relaxed if no force is over 0.15 eV/Å. A learned potential proposes how the ions follow a strain or a field, and directions in which it slides are pinned. That can leave one cell's modulus a fifth too high. The moduli are Voigt's averages, an upper bound. Neighbours are counted within 1.32 times the cation's usual distance to its three nearest anions, and their means are over the cations. The mean bond length averages each kind of bond's median. The formation energy is from the elements' crystals and molecules, whose runs had their own cutoff and k-meshes, with no correction. The electrons' responses are plain r²SCAN's. The spectrum is of independent electrons on a finer mesh, with the empty bands raised by HSE06's shift. Tauc's line is fitted where α is 30,000 to 200,000 per cm, and no gap is given where it ends well below the cells' lowest transitions. The index is at 633 nm, from ε∞ in a finite field, with that spectrum's dispersion.", "check_against_measurements": {"summary": "Against measurements on dense films and bulk glasses of oxides and oxynitrides, this method's mean error, and its root-mean-square error in a change, were: density 1% low and 5% (45 cases); Young's modulus 18% low and 21% (29 cases); index 1% high and 3% (34 cases); dielectric constant κ 3% low and 37% (76 cases); Tauc gap 13% low and 23% (31 cases, and 1 with no value). Over amorphous materials of all sorts, they were 1% high and 2% for 50 bond lengths, and 1% high and 13% for 53 coordination numbers. No formation energy or thermal conductivity was compared.", "properties": {"density": {"bar": "met", "least_change_taken_as_resolved": "12%"}, "Young's modulus": {"bar": "missed, with an error in a change of 21% (23% among films), against a bar of 11% and 64% for predicting no change", "least_change_taken_as_resolved": "26%"}, "refractive index": {"bar": "missed, with an error in a change of 4.1% among films, against a bar of 3.5% and 19% for predicting no change", "least_change_taken_as_resolved": "7%"}, "dielectric constant κ": {"bar": "missed, with an error in a change of 37% (45% among films), against a bar of 15% and 90% for predicting no change", "least_change_taken_as_resolved": "57%"}, "Tauc gap": {"bar": "missed, with an error in a change of 23%, against a bar of 9% and 39% for predicting no change", "least_change_taken_as_resolved": "26%"}, "mean bond length": {"bar": "missed, with an error in a change of 2.7% among films, against a bar of 2% and 22% for predicting no change", "least_change_taken_as_resolved": "4%"}, "mean coordination number": {"bar": "missed, with an error in a change of 13% (15% among films), against a bar of 10% and 69% for predicting no change", "least_change_taken_as_resolved": "17%"}}}, "atoms_in_the_cell": {"Ge": 6, "Nb": 12, "O": 70, "Ti": 14}, "density_g_per_cm3": 4.009, "youngs_modulus_gpa": 76.986, "mean_coordination": 5.094, "mean_bond_length_angstrom": 1.888, "formation_energy_ev_per_atom": -2.808, "bulk_modulus_gpa": 59.273, "shear_modulus_gpa": 29.99, "failures": [], "structure_from_the_learned_potential": {"cubic_cell_side_angstrom": 11.135, "positions_angstrom": {"Ge": [[10.567, 8.425, 1.614], [11.13, 2.145, 10.461], [7.227, 1.096, 2.878], [4.914, 8.429, 7.766], [4.603, 2.538, 5.757], [9.92, 2.651, 6.738]], "Nb": [[1.529, 10.554, 9.511], [1.512, 6.826, 3.648], [2.294, 4.482, 0.483], [1.13, 7.126, 10.674], [0.937, 10.217, 5.046], [6.87, 4.022, 7.604], [7.094, 6.965, 10.589], [2.095, 7.438, 7.429], [3.933, 4.755, 3.445], [7.124, 4.344, 1.958], [2.739, 1.336, 1.356], [8.107, 8.061, 4.175]], "O": [[4.918, 10.14, 7.511], [6.187, 0.368, 4.048], [6.637, 7.304, 3.434], [1.611, 2.703, 10.883], [6.381, 7.784, 8.458], [7.524, 1.028, 9.857], [8.523, 7.023, 9.273], [1.402, 7.143, 5.799], [3.641, 0.293, 2.627], [0.323, 0.897, 9.297], [2.55, 5.521, 7.738], [10.101, 1.505, 0.577], [10.606, 10.13, 1.546], [0.883, 7.41, 1.709], [9.284, 7.97, 2.69], [10.367, 7.848, 11.052], [0.373, 3.367, 7.067], [9.499, 3.653, 5.356], [6.705, 7.859, 5.899], [1.084, 1.566, 2.129], [0.158, 0.179, 3.896], [9.048, 6.882, 5.343], [3.54, 3.991, 9.943], [7.711, 5.861, 0.761], [6.896, 0.222, 1.4], [11.121, 5.696, 3.87], [10.732, 9.571, 6.102], [2.255, 9.384, 7.769], [8.893, 8.811, 7.54], [4.969, 9.067, 3.913], [6.213, 3.063, 6.073], [4.36, 0.812, 5.763], [2.329, 5.361, 2.286], [5.842, 10.309, 9.85], [3.242, 3.177, 1.68], [3.743, 7.525, 8.783], [1.871, 8.781, 10.517], [7.834, 3.206, 0.667], [5.142, 5.471, 4.673], [3.332, 2.993, 6.915], [6.957, 8.56, 0.343], [5.226, 4.995, 7.907], [0.622, 5.151, 0.153], [4.098, 7.696, 6.351], [0.735, 7.065, 8.801], [7.541, 11.042, 7.275], [9.844, 0.973, 6.3], [2.841, 6.203, 10.823], [5.433, 6.132, 10.386], [8.322, 9.837, 4.768], [5.286, 4.893, 2.057], [5.368, 1.918, 8.409], [8.953, 1.072, 3.074], [8.378, 5.011, 3.201], [10.007, 3.283, 9.804], [7.051, 3.972, 9.496], [7.848, 5.462, 7.067], [11.102, 9.615, 8.948], [8.501, 2.813, 7.802], [6.753, 2.774, 2.961], [2.916, 0.613, 8.68], [4.127, 3.008, 4.151], [3.413, 6.914, 3.788], [2.28, 4.749, 4.912], [1.498, 0.471, 6.379], [2.949, 10.008, 5.175], [8.792, 9.933, 10.244], [4.153, 1.503, 10.963], [1.004, 8.618, 3.815], [1.969, 0.04, 0.092]], "Ti": [[3.837, 2.147, 9.406], [9.039, 10.476, 6.349], [5.106, 7.398, 4.697], [10.507, 0.69, 2.2], [9.638, 8.71, 9.36], [1.972, 4.173, 6.562], [6.292, 0.293, 8.476], [9.532, 5.227, 4.54], [8.26, 2.728, 10.064], [4.511, 10.755, 4.108], [4.156, 5.64, 9.205], [7.186, 10.448, 11.024], [3.079, 10.98, 6.835], [7.815, 7.344, 7.297]]}}, "structure_relaxed_by_dft": {"cubic_cell_side_angstrom": 11.144, "positions_angstrom": {"Ge": [[10.575, 8.434, 1.626], [11.135, 2.142, 10.478], [7.242, 1.105, 2.876], [4.925, 8.428, 7.762], [4.598, 2.547, 5.746], [9.934, 2.658, 6.747]], "Nb": [[1.536, 10.563, 9.528], [1.516, 6.827, 3.649], [2.288, 4.482, 0.473], [1.132, 7.133, 10.693], [0.94, 10.212, 5.053], [6.876, 4.005, 7.611], [7.11, 6.956, 10.568], [2.095, 7.446, 7.449], [3.931, 4.765, 3.432], [7.124, 4.361, 1.958], [2.732, 1.346, 1.365], [8.103, 8.071, 4.185]], "O": [[4.921, 10.145, 7.518], [6.195, 0.377, 4.05], [6.636, 7.295, 3.439], [1.618, 2.694, 10.901], [6.395, 7.779, 8.458], [7.508, 1.042, 9.862], [8.548, 7.022, 9.255], [1.426, 7.154, 5.801], [3.636, 0.301, 2.643], [0.326, 0.893, 9.304], [2.553, 5.523, 7.743], [10.12, 1.492, 0.592], [10.613, 10.143, 1.555], [0.886, 7.41, 1.71], [9.286, 7.976, 2.705], [10.358, 7.862, 11.069], [0.379, 3.374, 7.079], [9.508, 3.676, 5.37], [6.705, 7.869, 5.902], [1.091, 1.579, 2.152], [0.161, 0.181, 3.916], [9.052, 6.889, 5.354], [3.531, 3.994, 9.952], [7.717, 5.847, 0.736], [6.936, 0.203, 1.404], [11.13, 5.702, 3.854], [10.743, 9.571, 6.112], [2.257, 9.391, 7.782], [8.901, 8.82, 7.548], [4.969, 9.083, 3.917], [6.214, 3.054, 6.075], [4.357, 0.817, 5.763], [2.329, 5.373, 2.284], [5.847, 10.315, 9.86], [3.239, 3.2, 1.68], [3.744, 7.527, 8.78], [1.872, 8.794, 10.531], [7.856, 3.2, 0.681], [5.14, 5.473, 4.681], [3.321, 3.002, 6.903], [6.981, 8.55, 0.315], [5.228, 4.988, 7.913], [0.617, 5.156, 0.161], [4.106, 7.696, 6.348], [0.73, 7.061, 8.816], [7.557, 11.053, 7.298], [9.86, 0.977, 6.308], [2.829, 6.21, 10.824], [5.434, 6.143, 10.388], [8.316, 9.843, 4.789], [5.288, 4.905, 2.046], [5.366, 1.934, 8.416], [8.968, 1.095, 3.094], [8.381, 5.025, 3.208], [10.011, 3.286, 9.82], [7.046, 3.978, 9.512], [7.836, 5.461, 7.07], [11.122, 9.605, 8.963], [8.505, 2.822, 7.799], [6.741, 2.782, 2.943], [2.937, 0.601, 8.698], [4.13, 3.013, 4.135], [3.423, 6.92, 3.77], [2.291, 4.763, 4.91], [1.49, 0.455, 6.401], [2.956, 10.003, 5.198], [8.812, 9.978, 10.225], [4.171, 1.522, 10.979], [0.981, 8.623, 3.814], [1.986, 0.042, 0.101]], "Ti": [[3.836, 2.151, 9.424], [9.051, 10.486, 6.362], [5.108, 7.4, 4.693], [10.519, 0.694, 2.221], [9.647, 8.719, 9.365], [1.974, 4.189, 6.562], [6.296, 0.304, 8.488], [9.538, 5.24, 4.541], [8.253, 2.74, 10.095], [4.525, 10.772, 4.111], [4.162, 5.639, 9.205], [7.204, 10.44, 11.022], [3.087, 10.983, 6.836], [7.831, 7.34, 7.29]]}}, "run_times": ["melt and quench on the learned potential PET-MAD-S 1.6 (with VASP's single points, to correct its pressure), 6 runs (99 to 102 atoms): 8,133 to 9,886 s each on 4 vCPUs (AMD EPYC).", "r²SCAN+rVV10 relaxation in VASP, 6 runs (99 to 102 atoms): 585 to 2,687 s each on 16 vCPUs (AMD EPYC).", "r²SCAN response to a field in VASP, 4 runs (99 to 102 atoms): 1,960 to 4,934 s each on 16 vCPUs (AMD EPYC, Intel Xeon).", "r²SCAN response to a field in VASP (again, by damped steps, as the Born charges had missed their sum rule) (99 atoms): 5,835 s on 16 vCPUs (AMD EPYC).", "r²SCAN+rVV10 force constants in VASP, 4 runs (99 to 102 atoms): 1,033 to 2,098 s each on 16 vCPUs (AMD EPYC, Intel Xeon).", "r²SCAN+rVV10 elastic constants in VASP, 6 runs (99 to 102 atoms): 2,124 to 3,915 s each on 16 vCPUs (AMD EPYC, Intel Xeon).", "HSE06 levels in VASP, 4 runs (99 to 102 atoms): 323 to 449 s each on 16 vCPUs (AMD EPYC, Intel Xeon).", "r²SCAN optical spectrum in VASP, 4 runs (99 to 102 atoms): 631 to 1,156 s each on 16 vCPUs (AMD EPYC, Intel Xeon)."]}